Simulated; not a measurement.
{"material": "amorphous Si₄₃Se₅₇", "family": "infrared chalcogenide glasses", "design": {"base": "Se", "second": "Si", "second_percent": 43, "third": null, "third_percent": 0, "fourth": null, "fourth_percent": 0}, "nominal_atomic_percent": {"Se": 57.0, "Si": 43.0}, "method": "One cell of this glass, which learned potentials quenched from the melt and DFT then relaxed. One cell's values scatter about the glass's. The melts were cooled under a load, which was chosen to bring six trial glasses near their measured densities. So fast a quench leaves more disorder than a real glass has, and the composition may really crystallise or unmix. VASP then calculated the cells in r²SCAN+rVV10 at one k-point, without spin. A cell counts as relaxed if no force is over 0.15 eV/Å. A learned potential proposes how the ions follow a strain or a field, and directions in which it slides are pinned. That can leave one cell's modulus a fifth too high. The moduli are Voigt's averages, an upper bound. Neighbours are counted within 0.4 Å of the sum of their covalent radii but not across four-membered rings, and their means are over the atoms. The mean bond length averages each kind of bond's median. The formation energy is from the elements' crystals and molecules, whose runs had their own cutoff and k-meshes, with no correction. The electrons' responses are plain r²SCAN's. The spectrum is of independent electrons on a finer mesh, with the empty bands raised by HSE06's shift. Tauc's line is fitted where α is 100,000 to 400,000 per cm. The index is at 1550 nm, from that spectrum alone. The index leaves out the defects' absorption, below the Tauc gap or under 0.25 eV in r²SCAN. A nearly gapless cell's index can be a fifth from the others'.", "check_against_measurements": {"summary": "Against measurements on chalcogenide films and glasses, this method's mean error, and its root-mean-square error in a change, were: density 3% low and 4% (32 cases, and 1 with no value); Young's modulus 14% low and 20% (32 cases); index 7% high and 11% (18 cases); dielectric constant κ 4% high and 24% (8 cases, and 2 with no value); Tauc gap 22% low and 29% (27 cases). Over amorphous materials of all sorts, they were 1% high and 2% for 50 bond lengths, and 1% high and 13% for 53 coordination numbers. Between like materials the Tauc gap did no better than predicting no change. There were too few cases to judge dielectric constant κ. No formation energy or thermal conductivity was compared.", "properties": {"density": {"bar": "met", "least_change_taken_as_resolved": "10%"}, "Young's modulus": {"bar": "missed, with an error in a change of 20%, against a bar of 13% and 44% for predicting no change", "least_change_taken_as_resolved": "22%"}, "refractive index": {"bar": "missed, with an error in a change of 11%, against a bar of 3.5% and 22% for predicting no change", "least_change_taken_as_resolved": "13%"}, "mean bond length": {"bar": "missed, with an error in a change of 2.7% among films, against a bar of 2% and 22% for predicting no change", "least_change_taken_as_resolved": "4%"}, "mean coordination number": {"bar": "missed, with an error in a change of 13% (15% among films), against a bar of 10% and 69% for predicting no change", "least_change_taken_as_resolved": "17%"}}, "failed": {"Tauc gap, between like materials": "an error in a change of 29%, against a bar of 9% and 24% for predicting no change"}}, "atoms_in_the_cell": {"Se": 57, "Si": 43}, "density_g_per_cm3": 3.174, "youngs_modulus_gpa": 19.292, "mean_coordination": 2.86, "mean_bond_length_angstrom": 2.309, "formation_energy_ev_per_atom": -0.309, "static_dielectric_constant": 6.43, "refractive_index": 2.277, "tauc_gap_ev": 2.286, "bulk_modulus_gpa": 14.703, "shear_modulus_gpa": 7.528, "electronic_dielectric_constant": 5.098, "hse06_gap_between_levels_at_gamma_ev": 1.524, "failures": [], "structure_from_the_learned_potential": {"cubic_cell_side_angstrom": 14.322, "positions_angstrom": {"Se": [[3.71, 4.86, 9.861], [12.534, 9.646, 7.159], [2.122, 0.395, 4.17], [9.354, 5.388, 3.236], [7.49, 11.446, 9.355], [7.813, 1.431, 11.201], [6.483, 3.388, 7.564], [7.575, 14.212, 7.52], [6.264, 12.755, 13.542], [8.642, 2.196, 0.64], [0.699, 12.67, 1.4], [1.27, 11.666, 6.029], [10.062, 8.914, 2.48], [12.292, 0.252, 5.052], [6.771, 9.49, 1.004], [6.281, 6.486, 5.613], [13.371, 12.537, 8.789], [3.763, 0.967, 7.094], [4.514, 11.808, 6.972], [12.073, 6.07, 0.522], [4.311, 1.299, 11.11], [0.868, 2.839, 0.125], [1.441, 9.641, 9.236], [11.787, 13.773, 0.185], [8.78, 5.158, 10.075], [6.236, 1.215, 4.439], [8.669, 6.737, 14.286], [2.676, 12.838, 9.784], [0.473, 5.246, 11.725], [12.592, 3.618, 3.143], [13.924, 9.044, 1.384], [11.717, 7.149, 5.01], [3.737, 0.425, 0.706], [2.908, 5.668, 0.267], [11.403, 2.777, 11.465], [0.972, 6.088, 3.593], [3.192, 10.532, 0.331], [2.849, 8.172, 11.932], [9.394, 11.021, 13.419], [0.109, 3.13, 6.253], [13.774, 6.29, 8.237], [6.012, 6.242, 12.438], [11.389, 7.498, 11.484], [1.0, 1.561, 9.107], [14.299, 0.07, 12.03], [7.516, 10.677, 5.606], [5.9, 4.402, 2.43], [10.779, 13.441, 10.741], [2.971, 4.81, 6.548], [8.059, 12.659, 2.282], [9.249, 8.197, 8.214], [4.024, 7.894, 2.807], [7.956, 8.703, 11.431], [12.51, 11.329, 3.684], [5.442, 8.154, 9.031], [12.943, 10.984, 12.642], [10.812, 3.604, 6.176]], "Si": [[4.533, 3.975, 0.7], [1.389, 7.4, 8.708], [9.716, 4.271, 11.98], [0.213, 10.824, 2.729], [0.615, 13.775, 9.894], [9.638, 0.41, 13.914], [2.721, 2.535, 3.56], [7.931, 3.025, 12.9], [9.994, 1.009, 11.719], [4.236, 7.215, 13.438], [5.262, 4.481, 5.97], [1.121, 7.774, 5.194], [1.624, 10.001, 4.449], [9.42, 7.336, 10.325], [10.55, 6.124, 13.129], [11.424, 11.345, 14.317], [0.091, 10.75, 7.755], [11.938, 10.049, 1.91], [4.987, 7.979, 6.807], [1.982, 4.113, 12.952], [2.641, 13.511, 2.284], [13.424, 7.642, 6.415], [2.751, 7.15, 6.79], [12.491, 2.365, 5.102], [8.376, 12.844, 0.02], [4.975, 3.086, 4.088], [11.268, 4.956, 4.446], [10.19, 6.776, 1.644], [5.735, 4.034, 13.015], [1.401, 4.143, 4.741], [5.285, 10.048, 5.712], [3.091, 0.72, 9.268], [6.747, 12.059, 7.295], [2.852, 2.432, 1.236], [2.181, 6.373, 10.649], [4.075, 11.632, 2.188], [3.907, 3.467, 11.653], [3.893, 9.962, 3.823], [7.474, 9.177, 9.275], [4.617, 8.817, 0.8], [6.225, 11.706, 1.279], [5.993, 1.307, 6.71], [12.456, 13.156, 12.276]]}}, "structure_relaxed_by_dft": {"cubic_cell_side_angstrom": 14.402, "positions_angstrom": {"Se": [[3.807, 5.067, 9.92], [12.57, 9.667, 7.128], [2.086, 0.533, 4.086], [9.739, 5.022, 3.183], [7.531, 11.592, 9.33], [7.927, 1.219, 11.447], [6.467, 3.425, 7.503], [7.398, 14.355, 7.491], [6.512, 13.048, 13.89], [8.111, 2.245, 0.683], [0.796, 12.808, 1.52], [1.131, 11.757, 5.987], [10.588, 8.588, 2.697], [12.798, 0.02, 5.237], [6.839, 9.583, 1.19], [6.325, 6.574, 5.647], [13.438, 12.615, 8.822], [3.6, 1.088, 7.066], [4.448, 11.883, 6.938], [12.141, 5.886, 0.32], [4.405, 1.492, 10.948], [0.869, 2.922, 14.365], [1.351, 9.805, 9.308], [12.158, 13.179, 0.152], [8.6, 5.172, 10.167], [6.016, 1.349, 4.363], [8.723, 6.761, 0.149], [2.804, 12.969, 9.706], [0.522, 5.509, 11.716], [13.113, 3.522, 3.296], [14.282, 9.057, 1.202], [11.744, 6.903, 5.376], [3.789, 0.54, 0.665], [2.915, 5.776, 0.186], [11.275, 2.827, 11.662], [0.878, 6.266, 3.555], [3.387, 10.801, 0.289], [2.976, 8.384, 11.983], [9.277, 11.179, 13.67], [0.236, 3.229, 6.381], [13.991, 6.429, 8.382], [6.076, 6.307, 12.579], [11.271, 7.408, 11.551], [0.863, 1.512, 9.368], [0.278, 13.741, 12.238], [7.48, 10.774, 5.629], [5.734, 4.657, 2.474], [10.978, 13.722, 10.968], [2.993, 4.979, 6.591], [8.206, 12.719, 2.55], [9.22, 8.221, 8.285], [3.847, 8.062, 2.728], [7.917, 8.837, 11.475], [12.542, 11.3, 3.33], [5.424, 8.339, 8.991], [12.621, 10.592, 12.15], [10.926, 3.227, 6.095]], "Si": [[4.52, 4.067, 0.665], [1.521, 7.593, 8.729], [9.531, 4.218, 12.071], [0.264, 10.841, 2.621], [0.675, 13.706, 10.013], [10.054, 0.772, 0.335], [2.571, 2.693, 3.481], [7.776, 2.924, 12.982], [10.076, 0.936, 12.348], [4.302, 7.361, 13.514], [5.19, 4.622, 6.016], [1.123, 7.862, 5.222], [1.58, 10.09, 4.441], [9.296, 7.331, 10.399], [10.433, 6.037, 13.19], [11.469, 11.01, 14.102], [0.018, 10.834, 7.754], [12.158, 9.822, 1.616], [5.02, 8.107, 6.759], [1.969, 4.257, 12.91], [2.765, 13.671, 2.282], [13.552, 7.669, 6.519], [2.807, 7.263, 6.778], [12.827, 2.113, 5.373], [8.708, 13.202, 0.301], [4.814, 3.288, 4.093], [11.519, 4.776, 4.583], [10.409, 6.599, 1.643], [5.697, 4.079, 13.039], [0.789, 4.082, 4.361], [5.259, 10.161, 5.658], [3.015, 0.808, 9.263], [6.675, 12.167, 7.295], [2.824, 2.516, 1.156], [2.296, 6.595, 10.697], [4.223, 11.811, 2.221], [3.884, 3.588, 11.636], [3.849, 10.107, 3.795], [7.484, 9.314, 9.307], [4.692, 8.996, 0.807], [6.427, 11.879, 1.436], [5.836, 1.386, 6.652], [12.591, 12.866, 12.332]]}}, "run_times": ["melt and quench on a learned NEP in LAMMPS, and an anneal on PET-MAD-S 1.6, 6 runs (100 atoms): 705 to 1,610 s each on 4 vCPUs (AMD EPYC, Intel Xeon).", "r²SCAN+rVV10 relaxation in VASP, 6 runs (100 atoms): 962 to 4,978 s each on 16 vCPUs (AMD EPYC, Intel Xeon).", "r²SCAN response to a field in VASP, 4 runs (100 atoms): 1,030 to 2,375 s each on 16 vCPUs (AMD EPYC).", "r²SCAN+rVV10 force constants in VASP, with no result, 2 runs: 266 to 444 s each on 16 vCPUs (AMD EPYC).", "r²SCAN+rVV10 elastic constants in VASP, 6 runs (100 atoms): 718 to 2,112 s each on 16 vCPUs (AMD EPYC, Intel Xeon).", "HSE06 levels in VASP, 4 runs (100 atoms): 116 to 367 s each on 16 vCPUs (AMD EPYC, Intel Xeon).", "r²SCAN optical spectrum in VASP, 4 runs (100 atoms): 440 to 597 s each on 16 vCPUs (AMD EPYC).", "r²SCAN+rVV10 force constants in VASP, 2 runs (100 atoms): 423 to 638 s each on 16 vCPUs (AMD EPYC, Intel Xeon)."]}